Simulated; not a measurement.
{"formula": "MgTaVO6", "space_group": "P4_2nm", "property": "spin–orbit splittings at the band edges", "method": {"name": "r²SCAN with spin–orbit coupling", "program": "dft", "known_error": "In our tests on 11 semiconductors with no atom heavier than tellurium, r²SCAN's split-off energies were typically 5% under the measured ones (in Carrier and Wei, arXiv:cond-mat/0403409), while its gaps are usually too narrow, and its spin splittings have had only one test against measurement (Sakano et al., arXiv:1205.3005)."}, "notes": ["The bands, and so the gap, were made self-consistent with spin–orbit coupling, with no atom moved.", "Coordinates of k are in the reciprocal axes of the conventional cell.", "The remaining notes are on the crystal's structure and ground state.", "The gap in r²SCAN is typically 20 to 30% too narrow, by our tests."], "values": {"r²SCAN_gap_without_the_coupling_eV": 1.34, "r²SCAN_gap_with_the_coupling_eV": 1.33, "valence_top_at": "Γ", "conduction_bottom_at": "near k = (0.25, 0, 0)", "valence_spin_splitting_meV": 0, "valence_spin_splitting_coefficient_α_eV_Å": "under 0.05", "conduction_spin_splitting_meV": 18}, "structure": {"cell": {"a": 4.637, "c": 8.896}, "sites": [["Mg", "2a", 0, 0, 0], ["Ta", "2a", 0, 0, 0.3328], ["V", "2a", 0, 0, 0.6686], ["O", "4c", 0.1866, 0.1866, 0.513], ["O", "4c", 0.1978, 0.1978, 0.8217], ["O", "4c", 0.2109, 0.2109, 0.1792]], "relaxed_in": "r²SCAN", "starting_structure": "a calculated one from the Alexandria database"}, "ground_state": {"method": "r²SCAN", "program": "dft", "energy_above_hull_meV_per_atom": 96, "magnetic_order": "none"}, "notes_on_the_results": {"notes": ["Without the coupling, neither edge is a threefold level that lies clear of the other bands, so no split-off energy is given.", "Spins at the valence edge: the band's two branches lie within 1 meV of each other. Near Γ they have no splitting that is linear in k, or one with a coefficient under 0.05 eV Å.", "Spins at the conduction edge: the band's two branches lie 18 meV apart. The edge is a valley away from the k-points at which time reversal makes them meet, so it has no linear coefficient."]}, "run_times": {"this_property": ["r²SCAN+SOC single point with band energies (18 atoms, 75 k-points, with a search for the band edges over many further k-points): 30 s on 16 vCPUs (AMD EPYC)."]}}